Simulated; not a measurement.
{"material": "amorphous Hf₇₈La₁₄Si₈ oxide", "family": "amorphous high-κ oxides", "design": {"base": "Hf", "second": "La", "second_percent": 14, "third": "Si", "third_percent": 8, "fourth": null, "fourth_percent": 0, "nitrogen": 0}, "nominal_atomic_percent": {"Hf": 26.62, "La": 4.78, "O": 65.87, "Si": 2.73}, "method": "One cell of this glass, which learned potentials quenched from the melt and DFT then relaxed. One cell's values scatter about the glass's. Springs kept the hot anions from pairing. So fast a quench leaves more disorder than a real glass has, and the composition may really crystallise or unmix. VASP then calculated the cells in r²SCAN+rVV10 at one k-point, without spin. A cell counts as relaxed if no force is over 0.15 eV/Å. A learned potential proposes how the ions follow a strain or a field, and directions in which it slides are pinned. That can leave one cell's modulus a fifth too high. The moduli are Voigt's averages, an upper bound. Neighbours are counted within 1.32 times the cation's usual distance to its three nearest anions, and their means are over the cations. The mean bond length averages each kind of bond's median. The formation energy is from the elements' crystals and molecules, whose runs had their own cutoff and k-meshes, with no correction. The electrons' responses are plain r²SCAN's. The spectrum is of independent electrons on a finer mesh, with the empty bands raised by HSE06's shift. Tauc's line is fitted where α is 30,000 to 200,000 per cm, and no gap is given where it ends well below the cells' lowest transitions. The index is at 633 nm, from ε∞ in a finite field, with that spectrum's dispersion.", "check_against_measurements": {"summary": "Against measurements on dense films and bulk glasses of oxides and oxynitrides, this method's mean error, and its root-mean-square error in a change, were: density 1% low and 5% (45 cases); Young's modulus 18% low and 21% (29 cases); index 1% high and 3% (34 cases); dielectric constant κ 3% low and 37% (76 cases); Tauc gap 13% low and 23% (31 cases, and 1 with no value). Over amorphous materials of all sorts, they were 1% high and 2% for 50 bond lengths, and 1% high and 13% for 53 coordination numbers. No formation energy or thermal conductivity was compared.", "properties": {"density": {"bar": "met", "least_change_taken_as_resolved": "12%"}, "Young's modulus": {"bar": "missed, with an error in a change of 21% (23% among films), against a bar of 11% and 64% for predicting no change", "least_change_taken_as_resolved": "26%"}, "refractive index": {"bar": "missed, with an error in a change of 4.1% among films, against a bar of 3.5% and 19% for predicting no change", "least_change_taken_as_resolved": "7%"}, "dielectric constant κ": {"bar": "missed, with an error in a change of 37% (45% among films), against a bar of 15% and 90% for predicting no change", "least_change_taken_as_resolved": "57%"}, "Tauc gap": {"bar": "missed, with an error in a change of 23%, against a bar of 9% and 39% for predicting no change", "least_change_taken_as_resolved": "26%"}, "mean bond length": {"bar": "missed, with an error in a change of 2.7% among films, against a bar of 2% and 22% for predicting no change", "least_change_taken_as_resolved": "4%"}, "mean coordination number": {"bar": "missed, with an error in a change of 13% (15% among films), against a bar of 10% and 69% for predicting no change", "least_change_taken_as_resolved": "17%"}}}, "atoms_in_the_cell": {"Hf": 26, "La": 4, "O": 64, "Si": 3}, "density_g_per_cm3": 8.225, "youngs_modulus_gpa": 115.309, "mean_coordination": 6.152, "mean_bond_length_angstrom": 2.12, "formation_energy_ev_per_atom": -3.65, "static_dielectric_constant": 19.228, "refractive_index": 2.018, "tauc_gap_ev": 5.502, "bulk_modulus_gpa": 107.978, "shear_modulus_gpa": 43.611, "electronic_dielectric_constant": 3.963, "hse06_gap_between_levels_at_gamma_ev": 5.277, "failures": [], "structure_from_the_learned_potential": {"cubic_cell_side_angstrom": 10.865, "positions_angstrom": {"Hf": [[3.986, 8.273, 8.67], [2.342, 2.82, 8.526], [6.935, 7.743, 9.751], [5.187, 0.48, 9.37], [0.45, 6.915, 9.634], [3.386, 7.864, 0.895], [6.071, 3.768, 3.347], [6.6, 8.045, 5.952], [4.854, 2.339, 6.386], [1.216, 7.867, 6.181], [0.039, 7.325, 2.543], [9.601, 9.583, 4.657], [8.162, 0.813, 7.628], [1.023, 10.357, 2.401], [3.01, 5.32, 3.596], [8.618, 5.902, 4.947], [9.561, 9.366, 0.03], [4.25, 1.094, 1.708], [8.955, 2.429, 4.149], [1.871, 1.651, 4.767], [6.699, 9.691, 1.903], [7.655, 1.82, 0.492], [6.594, 0.158, 4.803], [9.342, 8.614, 7.683], [10.351, 3.7, 6.744], [1.644, 10.677, 9.829]], "La": [[4.773, 4.795, 0.136], [7.394, 4.113, 8.425], [8.404, 5.159, 1.055], [3.691, 5.414, 6.945]], "O": [[7.872, 4.107, 4.32], [8.874, 5.066, 6.822], [1.136, 4.216, 7.644], [1.87, 8.576, 2.152], [7.084, 1.423, 9.205], [9.034, 10.321, 8.901], [6.392, 5.178, 2.02], [3.749, 6.193, 2.016], [9.211, 6.35, 2.993], [4.496, 4.423, 4.502], [0.186, 7.963, 4.431], [2.859, 2.872, 6.293], [9.355, 2.912, 0.188], [3.567, 4.367, 9.063], [1.011, 5.496, 2.682], [4.277, 1.914, 8.314], [8.542, 0.509, 4.105], [5.597, 0.254, 3.017], [9.697, 2.89, 8.561], [5.235, 9.555, 5.498], [6.667, 6.366, 5.03], [7.288, 9.202, 3.815], [10.565, 4.85, 4.893], [10.236, 3.273, 2.798], [10.743, 7.115, 7.583], [5.649, 4.012, 7.029], [10.708, 9.5, 6.407], [5.799, 9.427, 9.278], [7.584, 2.509, 2.391], [4.892, 9.014, 1.544], [5.016, 7.386, 7.157], [1.527, 0.956, 8.282], [3.865, 10.142, 7.765], [10.469, 7.528, 0.621], [6.207, 0.794, 6.882], [10.295, 5.081, 10.009], [2.389, 7.322, 7.894], [7.44, 7.819, 7.762], [0.489, 0.091, 4.222], [7.66, 8.326, 0.692], [6.072, 2.129, 4.714], [2.098, 6.695, 10.646], [3.394, 0.882, 10.671], [0.4, 9.059, 9.471], [0.366, 10.815, 0.552], [2.379, 6.364, 5.129], [2.512, 0.883, 2.818], [6.631, 3.421, 10.715], [8.64, 2.28, 6.317], [8.089, 10.088, 6.29], [10.07, 9.32, 2.515], [1.873, 3.511, 3.77], [7.036, 5.788, 9.984], [0.056, 2.347, 5.302], [4.591, 2.981, 2.015], [9.062, 7.799, 9.564], [2.603, 9.17, 5.676], [8.316, 10.773, 0.92], [1.078, 2.914, 10.145], [3.009, 9.237, 10.202], [3.62, 0.682, 5.454], [4.814, 7.182, 10.212], [5.864, 0.614, 0.489], [8.765, 7.843, 5.62]], "Si": [[0.396, 4.236, 3.544], [3.808, 10.081, 6.131], [10.444, 3.438, 9.954]]}}, "structure_relaxed_by_dft": {"cubic_cell_side_angstrom": 10.837, "positions_angstrom": {"Hf": [[3.961, 8.275, 8.659], [2.354, 2.78, 8.497], [6.909, 7.727, 9.725], [5.185, 0.49, 9.318], [0.482, 6.896, 9.582], [3.372, 7.87, 0.917], [6.058, 3.755, 3.343], [6.571, 8.009, 5.915], [4.857, 2.368, 6.343], [1.202, 7.841, 6.167], [0.078, 7.305, 2.517], [9.578, 9.551, 4.634], [8.166, 0.817, 7.617], [0.994, 10.357, 2.384], [3.014, 5.295, 3.601], [8.612, 5.888, 4.922], [9.53, 9.333, 0.035], [4.236, 1.058, 1.69], [8.921, 2.415, 4.13], [1.868, 1.631, 4.757], [6.692, 9.682, 1.909], [7.62, 1.819, 0.49], [6.593, 0.163, 4.805], [9.305, 8.577, 7.658], [10.332, 3.695, 6.715], [1.609, 10.666, 9.777]], "La": [[4.752, 4.803, 0.163], [7.376, 4.101, 8.425], [8.396, 5.156, 1.064], [3.647, 5.398, 6.961]], "O": [[7.871, 4.111, 4.281], [8.851, 5.048, 6.795], [1.137, 4.2, 7.65], [1.863, 8.587, 2.158], [7.082, 1.445, 9.181], [8.986, 10.289, 8.905], [6.38, 5.18, 2.031], [3.762, 6.214, 2.051], [9.224, 6.326, 2.974], [4.472, 4.353, 4.527], [0.179, 7.931, 4.417], [2.845, 2.873, 6.292], [9.313, 2.907, 0.178], [3.54, 4.337, 9.069], [1.042, 5.473, 2.674], [4.285, 1.927, 8.267], [8.524, 0.488, 4.071], [5.612, 0.292, 3.014], [9.675, 2.85, 8.521], [5.23, 9.538, 5.484], [6.649, 6.336, 4.985], [7.257, 9.159, 3.823], [10.564, 4.845, 4.88], [10.201, 3.276, 2.772], [10.694, 7.07, 7.543], [5.629, 4.031, 7.037], [10.681, 9.463, 6.397], [5.784, 9.408, 9.264], [7.557, 2.503, 2.384], [4.839, 9.099, 1.529], [4.958, 7.382, 7.129], [1.536, 0.918, 8.18], [3.888, 10.138, 7.753], [10.447, 7.505, 0.603], [6.208, 0.814, 6.872], [10.312, 5.044, 9.973], [2.333, 7.296, 7.943], [7.398, 7.787, 7.735], [0.471, 0.085, 4.22], [7.631, 8.3, 0.698], [6.138, 2.143, 4.722], [2.094, 6.677, 10.672], [3.37, 0.887, 10.606], [0.383, 9.031, 9.417], [0.332, 10.782, 0.532], [2.375, 6.343, 5.128], [2.504, 0.866, 2.818], [6.581, 3.409, 10.703], [8.636, 2.272, 6.28], [8.079, 10.072, 6.277], [10.043, 9.282, 2.504], [1.886, 3.474, 3.754], [6.988, 5.77, 9.966], [0.064, 2.365, 5.258], [4.576, 2.952, 2.02], [9.028, 7.766, 9.536], [2.596, 9.156, 5.69], [8.283, 10.748, 0.938], [1.057, 2.79, 10.108], [2.959, 9.218, 10.185], [3.644, 0.698, 5.432], [4.793, 7.197, 10.204], [5.847, 0.617, 0.467], [8.734, 7.819, 5.611]], "Si": [[0.411, 4.209, 3.529], [3.811, 10.07, 6.118], [10.421, 3.398, 9.921]]}}, "run_times": ["melt and quench on the learned potential PET-MAD-S 1.6 (with VASP's single points, to correct its pressure), 6 runs (97 to 102 atoms): 3,108 to 7,745 s each on 4 vCPUs (AMD EPYC, Intel Xeon).", "r²SCAN+rVV10 relaxation in VASP, 6 runs (97 to 102 atoms): 506 to 3,589 s each on 16 vCPUs (AMD EPYC, Intel Xeon).", "r²SCAN response to a field in VASP, 4 runs (97 to 102 atoms): 1,177 to 2,418 s each on 16 vCPUs (AMD EPYC, Intel Xeon).", "r²SCAN+rVV10 force constants in VASP, 4 runs (97 to 102 atoms): 748 to 1,043 s each on 16 vCPUs (AMD EPYC, Intel Xeon).", "r²SCAN+rVV10 elastic constants in VASP, 6 runs (97 to 102 atoms): 1,094 to 1,915 s each on 16 vCPUs (AMD EPYC, Intel Xeon).", "HSE06 levels in VASP, 4 runs (97 to 102 atoms): 266 to 398 s each on 16 vCPUs (AMD EPYC, Intel Xeon).", "r²SCAN optical spectrum in VASP, 4 runs (97 to 102 atoms): 633 to 1,116 s each on 16 vCPUs (AMD EPYC, Intel Xeon)."]}